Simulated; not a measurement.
{"formula": "C30H48O", "space_group": "P1", "property": "Bader charges", "method": {"name": "r²SCAN+rVV10, with Bader's analysis of the density", "program": "our DFT code", "known_error": "In our tests on over 100 crystals, our DFT code's and VASP's mean charges of an element differed by 0.01 e in the median, and by about 0.3 e at most, in perchlorates, where our DFT code's match a calculation with all the electrons."}, "notes": ["Sites are numbered by element in the order of the structure's list, and are given only where an element's atoms differ by 0.05 e or more.", "A Bader charge is not an oxidation state: in a salt it's usually smaller, and in an alloy it also counts how the atoms share the space.", "Our own script averages the atoms' charges, and gives any maximum of the density on a bond between two like atoms of a non-metal or metalloid to those atoms.", "The remaining notes are on the crystal's structure and ground state.", "In a crystal of molecules, the gap in r²SCAN+rVV10 was typically 35 to 45% narrower than by G₀W₀ in our tests."], "values": {"mean_charges_e": {"C": 0.04, "H": 0.0, "O": -1.2}, "charges_of_unlike_sites_e": {"C1": 0.06, "C2": 0.02, "C3": 0.07, "C4": 0.02, "C5": 0.01, "C6": -0.07, "C7": -0.02, "C8": -0.03, "C9": -0.02, "C10": -0.07, "C11": 0.02, "C12": 0.02, "C13": 0.01, "C14": 0.02, "C15": 0.04, "C16": 1.01, "C17": -0.02, "C18": -0.01, "C19": 0.09, "C20": -0.02, "C21": 0.02, "C22": -0.03, "C23": -0.03, "C24": 0.01, "C25": 0.01, "C26": 0.01, "C27": -0.02, "C28": 0.02, "C29": 0.07, "C30": 0.07, "H1": -0.02, "H2": 0.01, "H3": -0.01, "H4": 0.03, "H5": -0.02, "H6": 0.01, "H7": -0.02, "H8": 0.0, "H9": -0.02, "H10": -0.01, "H11": 0.01, "H12": 0.02, "H13": 0.0, "H14": -0.01, "H15": 0.0, "H16": 0.0, "H17": -0.01, "H18": 0.0, "H19": -0.02, "H20": 0.0, "H21": -0.01, "H22": 0.0, "H23": -0.01, "H24": 0.02, "H25": 0.03, "H26": -0.01, "H27": 0.0, "H28": 0.0, "H29": -0.01, "H30": -0.01, "H31": -0.01, "H32": -0.02, "H33": -0.02, "H34": 0.0, "H35": -0.01, "H36": -0.01, "H37": 0.0, "H38": 0.02, "H39": 0.01, "H40": 0.0, "H41": 0.02, "H42": -0.01, "H43": -0.01, "H44": 0.0, "H45": 0.0, "H46": -0.01, "H47": 0.03, "H48": 0.04}, "mean_basin_volumes_Å3": {"C": 7.9, "H": 6.6, "O": 17.9}}, "structure": {"cell": {"a": 6.049, "b": 7.126, "c": 14.975, "alpha": 90.55, "beta": 97.9, "gamma": 113.68}, "sites": [["C", "1a", 0, 0, 0], ["C", "1a", 0.0027, 0.0128, 0.896], ["C", "1a", -0.0022, 0.2123, 0.8566], ["C", "1a", 0.0128, 0.2214, 0.4688], ["C", "1a", 0.035, 0.8051, 0.0276], ["C", "1a", 0.0457, 0.2116, 0.7587], ["C", "1a", 0.092, 0.8009, 0.1304], ["C", "1a", 0.1392, 0.2275, 0.2087], ["C", "1a", 0.1427, 0.9348, 0.6941], ["C", "1a", 0.1799, 0.383, 0.7223], ["C", "1a", 0.2071, 0.3878, 0.0149], ["C", "1a", 0.2022, 0.3983, 0.913], ["C", "1a", 0.2081, 0.3813, 0.6248], ["C", "1a", 0.2273, 0.1906, 0.0452], ["C", "1a", 0.3101, 0.1947, 0.149], ["C", "1a", 0.3191, 0.987, 0.1663], ["C", "1a", 0.3758, 0.8503, 0.4456], ["C", "1a", 0.5656, 0.3649, 0.1765], ["C", "1a", 0.6382, 0.8776, 0.4411], ["C", "1a", 0.629, 0.7038, 0.3778], ["C", "1a", 0.737, 0.8461, 0.7423], ["C", "1a", 0.7568, 0.9843, 0.0266], ["C", "1a", 0.7529, 0.2332, 0.8568], ["C", "1a", 0.7684, 0.8633, 0.5349], ["C", "1a", 0.7821, 0.089, 0.4046], ["C", "1a", 0.8163, 0.8163, 0.8408], ["C", "1a", 0.8083, 0.3791, 0.5606], ["C", "1a", 0.823, 0.0426, 0.6036], ["C", "1a", 0.9387, 0.0104, 0.6995], ["C", "1a", 0.9635, 0.2536, 0.5644], ["H", "1a", 0.0447, 0.3979, 0.0349], ["H", "1a", 0.0713, 0.785, 0.6566], ["H", "1a", 0.1005, 0.3716, 0.4418], ["H", "1a", 0.1225, 0.6644, 0.1484], ["H", "1a", 0.1456, 0.1518, 0.4725], ["H", "1a", 0.1353, 0.3781, 0.1992], ["H", "1a", 0.1851, 0.0226, 0.8881], ["H", "1a", 0.186, 0.7968, 0.9971], ["H", "1a", 0.1856, 0.5399, 0.8925], ["H", "1a", 0.2222, 0.9177, 0.7618], ["H", "1a", 0.2106, 0.2276, 0.2799], ["H", "1a", 0.2643, 0.5295, 0.7616], ["H", "1a", 0.2907, 0.0418, 0.662], ["H", "1a", 0.2786, 0.5383, 0.6032], ["H", "1a", 0.3435, 0.3212, 0.6134], ["H", "1a", 0.3626, 0.5227, 0.0484], ["H", "1a", 0.269, 0.7, 0.4686], ["H", "1a", 0.2856, 0.8623, 0.3787], ["H", "1a", 0.3798, 0.182, 0.0152], ["H", "1a", 0.3782, 0.4085, 0.8973], ["H", "1a", 0.3698, 0.9672, 0.4918], ["H", "1a", 0.5596, 0.5158, 0.1744], ["H", "1a", 0.5332, 0.5535, 0.4034], ["H", "1a", 0.5352, 0.7071, 0.3105], ["H", "1a", 0.6405, 0.3496, 0.2452], ["H", "1a", 0.5805, 0.8875, 0.737], ["H", "1a", 0.6053, 0.9038, 0.9723], ["H", "1a", 0.5941, 0.0888, 0.8383], ["H", "1a", 0.6917, 0.358, 0.1321], ["H", "1a", 0.6523, 0.7475, 0.8727], ["H", "1a", 0.6265, 0.296, 0.5218], ["H", "1a", 0.6468, 0.0412, 0.6145], ["H", "1a", 0.6643, 0.1722, 0.3922], ["H", "1a", 0.6728, 0.6991, 0.7028], ["H", "1a", 0.6585, 0.7177, 0.561], ["H", "1a", 0.7406, 0.2901, 0.923], ["H", "1a", 0.7541, 0.133, 0.0415], ["H", "1a", 0.7145, 0.8989, 0.0863], ["H", "1a", 0.7382, 0.3426, 0.8082], ["H", "1a", 0.7852, 0.4162, 0.6288], ["H", "1a", 0.8279, 0.0654, 0.3388], ["H", "1a", 0.8136, 0.7194, 0.3713], ["H", "1a", 0.8952, 0.7023, 0.8428], ["H", "1a", 0.8715, 0.6675, 0.0013], ["H", "1a", 0.8955, 0.5227, 0.529], ["H", "1a", 0.9398, 0.8538, 0.5253], ["H", "1a", 0.9394, 0.7998, 0.1623], ["H", "1a", 0.9518, 0.1129, 0.1954], ["O", "1a", 0.5022, 0.9708, 0.2032]], "relaxed_in": "r²SCAN+rVV10", "starting_structure": "a measured one from the Crystallography Open Database"}, "ground_state": {"method": "r²SCAN+rVV10", "program": "our DFT code", "energy_above_hull_meV_per_atom": 82, "magnetic_order": "none"}, "notes_on_the_results": {"notes": ["The remaining notes are on the crystal's structure and ground state.", "Its volume ends 7% smaller than in the measured structure from which it began. The calculation leaves out thermal and zero-point expansion."]}, "run_times": {"this_property": ["Our DFT code, r²SCAN+rVV10 single point with Bader charges (79 atoms, 72 k-points): 52 s on 16 vCPUs (AMD EPYC)."]}}